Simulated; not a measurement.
{"formula": "Te2Se", "space_group": "R3m", "property": "Seebeck coefficient against doping and temperature", "of": {"carriers": "electrons"}, "method": {"name": "Boltzmann equation at a constant relaxation time, on r²SCAN's bands with spin–orbit coupling and without rVV10", "program": "The DFT code and BoltzTraP2 26.3.1", "known_error": "In our tests on 18 doped crystals with gaps under 1 eV in r²SCAN, it missed 76 measured coefficients by 24 μV/K in the median, and nine in ten by under 100."}, "notes": ["BoltzTraP2 interpolated the bands from 547 k-points that symmetry leaves distinct, and misses further points near the edges by about 2 meV.", "The undoped values hang on the gap, and the coefficient above all on the assumption that electrons and holes have the same relaxation time. At 300 K they hold only for a perfect crystal, since a real one's defects can outnumber so few carriers.", "Each mass is that of one parabolic band with as many electrons and the same conductivity or Seebeck coefficient. Those are of the electrons alone, and count the undoped crystal's own among them.", "The values without an axis are for grains of all orientations side by side.", "While one sign of carrier conducts, the coefficient depends on how the relaxation time changes with energy, and not on its length. The second set of values has scattering in proportion to the density of states, which in doped crystals missed measurements by more, nearly always falling short, and sometimes had the wrong sign.", "Doping only moves the Fermi level in the static crystal's bands, which is crude at 10²¹ per cm³. Phonon drag and polarons are left out, and whether the crystal can be so doped or so heated isn't calculated.", "The remaining notes are on the crystal's structure and ground state.", "Without spin–orbit coupling, a narrow gap in r²SCAN+rVV10 of a compound of Sb, Te, Hg or Tl can be too wide as well as too narrow.", "With spin–orbit coupling a gap in r²SCAN+rVV10 is usually too narrow, so it needn't be nearer the real one than the gap without."], "caution": "Some of these results are doubtful; see the notes after them.", "structure": {"cell": {"a": 4.064, "c": 19.471}, "sites": [["Te", "3a", 0, 0, 0], ["Te", "3a", 0, 0, 0.237], ["Se", "3a", 0, 0, 0.4878]], "relaxed_in": "r²SCAN+rVV10", "starting_structure": "a calculated one from the Open Quantum Materials Database"}, "values": {"net_doping_per_cm3": [1e+18, 1e+19, 1e+20, 1e+21], "seebeck_coefficient_microvolt_per_K": {"300 K": [-301, -139, -107, -23], "600 K": [-109, -269, -173, -51], "900 K": [-31, -114, -212, -83]}, "seebeck_coefficient_with_scattering_by_density_of_states_microvolt_per_K": {"300 K": [-250, -72, -5, -4], "600 K": [-243, -149, -32, -14], "900 K": [-168, -157, -75, -22]}, "seebeck_coefficient_by_axis_microvolt_per_K": {"a": {"300 K": [-304, -142, -106, -23], "600 K": [-144, -274, -173, -50], "900 K": [-66, -141, -212, -79]}, "c": {"300 K": [-286, -125, -114, -20], "600 K": [32, -246, -178, -56], "900 K": [99, -2, -210, -101]}}, "conductivity_over_relaxation_time_1e18_per_ohm_m_s": {"300 K": [0.11, 1.1, 9.5, 60], "600 K": [0.37, 1.0, 8.8, 57], "900 K": [2.1, 2.3, 8.0, 54]}, "conductivity_over_relaxation_time_by_axis_1e18_per_ohm_m_s": {"a": {"300 K": [0.14, 1.3, 12, 76], "600 K": [0.44, 1.3, 11, 72], "900 K": [2.5, 2.8, 10, 67]}, "c": {"300 K": [0.063, 0.53, 4.5, 29], "600 K": [0.22, 0.51, 4.2, 28], "900 K": [1.3, 1.4, 3.9, 28]}}, "undoped_seebeck_coefficient_microvolt_per_K": {"300 K": -54, "600 K": -24, "900 K": -21}, "undoped_seebeck_coefficient_with_scattering_by_density_of_states_microvolt_per_K": {"300 K": -521, "600 K": -255, "900 K": -170}, "undoped_seebeck_coefficient_by_axis_microvolt_per_K": {"a": {"300 K": -105, "600 K": -66, "900 K": -56}, "c": {"300 K": 122, "600 K": 132, "900 K": 110}}, "undoped_conductivity_over_relaxation_time_1e18_per_ohm_m_s": {"300 K": 0.0045, "600 K": 0.34, "900 K": 2.1}, "undoped_conductivity_over_relaxation_time_by_axis_1e18_per_ohm_m_s": {"a": {"300 K": 0.0052, "600 K": 0.4, "900 K": 2.5}, "c": {"300 K": 0.003, "600 K": 0.22, "900 K": 1.3}}, "undoped_carriers_of_each_sign_per_cm3": {"300 K": 2.4e+16, "600 K": 2.2e+18, "900 K": 1.6e+19}, "fermi_level_above_the_conduction_band_bottom_eV": {"300 K": [-0.03, 0.06, 0.2, 0.44], "600 K": [-0.07, 0.01, 0.17, 0.43], "900 K": [-0.05, -0.03, 0.12, 0.41]}, "conductivity_mass_in_electron_masses": {"300 K": [0.25, 0.26, 0.3, 0.47], "600 K": [0.28, 0.29, 0.32, 0.49], "900 K": [0.34, 0.34, 0.36, 0.52]}, "seebeck_mass_in_electron_masses": {"300 K": [0.22, 0.25, 0.84, 0.75], "600 K": [0.44, 0.49, 0.82, 0.86], "900 K": [0.71, 0.73, 0.85, 0.97]}, "highest_power_factor_over_relaxation_time_1e10_W_per_m_K2_s": {"300 K": 12, "600 K": 31, "900 K": 48}, "doping_at_that_power_factor_per_cm3": {"300 K": 2e+20, "600 K": 2e+20, "900 K": 3e+20}, "seebeck_coefficient_at_that_power_factor_microvolt_per_K": {"300 K": -88, "600 K": -130, "900 K": -145}, "with_a_coefficient_of_at_least_100_microvolt_per_K": {"highest_power_factor_over_relaxation_time_1e10_W_per_m_K2_s": {"300 K": 12}, "doping_at_that_power_factor_per_cm3": {"300 K": 1e+20}, "seebeck_coefficient_at_that_power_factor_microvolt_per_K": {"300 K": -101}}, "gap_of_these_bands_eV": 0.32}, "ground_state": {"method": "r²SCAN+rVV10", "program": "dft", "energy_above_hull_meV_per_atom": 61, "magnetic_order": "none"}, "notes_on_the_results": {"notes": ["The undoped crystal's own electrons and holes change the coefficient by 10 μV/K or more up to 10¹⁹ per cm³ at 600 K and up to 10²⁰ at 900 K, and the second set's often at heavier doping and lower temperature too. Those values hang on the gap, and on giving electrons and holes the same relaxation time. r²SCAN usually makes a gap too narrow. HSE06 gives these bands a gap of 0.41 eV.", "The bands have a gap of 0.32 eV, against a gap of 0.62 eV without spin–orbit coupling.", "Within 0.3 eV of their bottom, the conduction bands have minima at a point near k = (0.01, 0.01, 1.5) (one valley, in one spin–orbit branch) and at a point near k = (0, 0.17, 0.44) (6 valleys, 0.16 eV higher). Here k is in the reciprocal axes of the conventional cell. Valleys with a barrier of under 15 meV between them count as one. Where the coupling parts the spins, a valley that is named for a point may lie beside it.", "The highest power factor is sought among the dopings of 10¹⁷ to 10²¹ per cm³ that give the coefficient the carriers' own sign, and leave the Fermi level within 0.5 eV of the gap. At 300 K its coefficient is under 100 μV/K in size, so the carriers' own conduction of heat would leave a poor thermoelectric.", "The remaining notes are on the crystal's structure and ground state.", "The crystal lies 61 meV per atom above another structure of this formula, one from our own calculations in space group C2, whose strongest bonds, judged by their lengths, form chains."]}, "run_times": {"this_property": ["r²SCAN single point, 2 runs (3 atoms): 3 s (108 k-points) and 8 s (500 k-points) on 4 vCPUs (AMD EPYC).", "r²SCAN single point with band energies, 3 runs (3 atoms, 256 k-points): from 7 s (bands at 152 k-points) to 9 s (bands at 69 k-points) on 4 vCPUs (AMD EPYC), summing to 23 s.", "r²SCAN+SOC single point with band energies, 2 runs (3 atoms, 196 k-points): 13 s (bands at 21 k-points) and 21 s (bands at 58 k-points) on 4 vCPUs (AMD EPYC).", "r²SCAN+SOC single point with band energies, 2 runs (3 atoms, 196 k-points): 15 s (bands at 241 k-points) and 18 s (bands at 263 k-points) on 16 vCPUs (AMD EPYC).", "BoltzTraP2, band interpolation and Boltzmann transport (3 atoms, 12 bands, 547 irreducible k-points): 39 s on 4 vCPUs (AMD EPYC).", "BoltzTraP2, band interpolation and search for valleys (3 atoms, 12 bands, 547 irreducible k-points): 29 s on 4 vCPUs (AMD EPYC).", "Together these used 18 vCPU-minutes."]}}